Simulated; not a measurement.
{"formula": "Au4InSn2Bi", "space_group": "I4/mmm", "property": "Mössbauer parameters", "of": {"nucleus": "197Au"}, "method": {"name": "r²SCAN", "program": "dft", "known_error": "Those of linear gold(I) were 11 to 38% too small, and those of square-planar gold(III) up to 1.9 mm/s off, most of all where the measured one is near zero."}, "notes": ["Spin–orbit coupling is left out, which can move the gradients at and beside Au, In, Sn and Bi. In our tests it moved some heavy elements' by next to nothing, and Bi's in Bi₂Se₃ by over half.", "The line was fitted to shifts from −1.47 to +2.45 mm/s, so one outside that range may be further off."], "caution": "Some of these results are doubtful; see the notes after them.", "values": {"sites": {"Au1": {"isomer_shift_mm_per_s": null, "quadrupole_splitting_mm_per_s": 0.94, "Vzz_1e21_V_per_m2": 8.37, "asymmetry": 0.59, "Vzz_axis": "at right angles to c (towards a neighbouring In)"}, "Au2": {"isomer_shift_mm_per_s": null, "quadrupole_splitting_mm_per_s": -0.18}}}, "structure": {"cell": {"a": 5.753, "c": 11.435}, "sites": [["Au", "4c", 0, 0.5, 0], ["Au", "4e", 0, 0, 0.2413], ["In", "2a", 0, 0, 0], ["Sn", "4d", 0, 0.5, 0.25], ["Bi", "2b", 0, 0, 0.5]], "relaxed_in": "r²SCAN", "starting_structure": "a calculated one from the Alexandria database"}, "ground_state": {"method": "r²SCAN", "program": "dft", "energy_above_hull_meV_per_atom": 58, "magnetic_order": "none"}, "notes_on_the_results": {"notes": ["The parameters are for atoms at rest. Velocities are for the γ ray of 77.3 keV. The splitting has the sign of eQVzz, for the ground level's tabulated quadrupole moment Q of +547 mb (Stone, IAEA, INDC(NDS)-0833, 2021). A site's number counts its element's sites in the structure's order.", "At Au1 the isomer shift comes out as +4.98 mm/s.", "At Au1, a coarser mesh of k-points changes the quadrupole splitting by 0.05 mm/s.", "At Au2 the isomer shift comes out as +4.98 mm/s.", "At Au2, a coarser mesh of k-points changes the quadrupole splitting by 0.09 mm/s.", "So its gradient, in 10²¹ V/m², isn't given as a value: Vzz = −1.70 along c (along its bonds to Bi and In) and η = 0.", "By Löwdin's projections in the DFT code, Au1's d orbitals hold 9.65 electrons, and dxy + dx²−y² − (dxz + dyz)/2 − dz² is −0.02, with z along the axis of Vzz; Au2's d orbitals hold 9.63 electrons, and dxy + dx²−y² − (dxz + dyz)/2 − dz² is −0.01, with z along the axis of Vzz. These counts move charge from anions to cations, so they compare only between sites with like neighbours, and to about 0.03 electron. A positive imbalance makes Vzz more positive, but uneven p orbitals, which aren't counted, often outweigh it.", "The isomer shift is against a source in Pt, from the density at the nucleus by a straight line that is fitted to the measured shifts of 12 sites. It misses those by nearly a fifth of their range, so the shift isn't given as a value."]}, "run_times": {"this_property": ["r²SCAN single point with electric field gradients (8 atoms, 2,000 k-points): 46 s on 4 vCPUs (Intel Xeon).", "r²SCAN single point with electric field gradients on a coarser k-mesh as a check (8 atoms, 972 k-points): 45 s on 4 vCPUs (Intel Xeon).", "r²SCAN single point (8 atoms, 432 k-points): 21 s on 4 vCPUs (AMD EPYC).", "Together these used 7.5 vCPU-minutes."]}}